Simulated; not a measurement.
{"formula": "CaNb3O8", "space_group": "Cm", "property": "electric field gradients and quadrupole couplings", "method": {"name": "r²SCAN", "program": "dft", "known_error": "In our tests on 74 crystals, none a known magnet or with a U, 83 quadrupole couplings lay typically 10% from the measured ones, but small ones can be far off, and in four salts with nearly degenerate d orbitals Fe's Mössbauer splittings were mostly 1.6 to 3 times too large."}, "notes": ["The gradients are for atoms at rest. Vzz is the tensor's principal value of largest size. A coupling is the size of eQVzz/h, for the isotope's tabulated quadrupole moment Q (Stone, IAEA, INDC(NDS)-0833, 2021). A site's number counts its element's sites in the structure's order.", "The gradients are those of the magnetic state, whose order, uneven filling of the orbitals or slight distortion can give a site a gradient or an asymmetry that the structure's symmetry forbids. Where it makes a site's atoms differ, the largest is given. An NQR line leaves out the hyperfine field of that order, which would split it.", "The remaining notes are on the crystal's structure and ground state.", "Without a U, r²SCAN can turn an insulating oxide or halide with moments into a metal.", "r²SCAN can give a metal moments that are too large, or that the real one lacks, and can choose the wrong order."], "caution": "Some of these results are doubtful; see the notes after them.", "values": {"sites": {"Ca": {"Vzz_1e21_V_per_m2": -1.27, "asymmetry": 0.72, "isotope": "43Ca", "quadrupole_coupling_size_MHz": 1.25, "highest_NQR_line_MHz": 0.253}, "Nb1": {"Vzz_1e21_V_per_m2": -7.44, "asymmetry": 0.41, "Vzz_axis": "towards a neighbouring O", "isotope": "93Nb", "quadrupole_coupling_size_MHz": 57.5, "highest_NQR_line_MHz": 9.45}, "Nb2": {"Vzz_1e21_V_per_m2": 13.1, "asymmetry": 0.56, "Vzz_axis": "towards a neighbouring O", "isotope": "93Nb", "quadrupole_coupling_size_MHz": 101, "highest_NQR_line_MHz": 16.4}, "Nb3": {"Vzz_1e21_V_per_m2": -4.49, "asymmetry": 0.61, "Vzz_axis": "at 40° to its shortest bond (to O)", "isotope": "93Nb", "quadrupole_coupling_size_MHz": 34.7, "highest_NQR_line_MHz": 5.61}, "O1": {"Vzz_1e21_V_per_m2": -3.59, "asymmetry": 0.06, "isotope": "17O", "quadrupole_coupling_size_MHz": 2.22, "highest_NQR_line_MHz": 0.665}, "O2": {"Vzz_1e21_V_per_m2": 1.42, "asymmetry": 0.34, "isotope": "17O", "quadrupole_coupling_size_MHz": 0.878, "highest_NQR_line_MHz": 0.258}, "O3": {"Vzz_1e21_V_per_m2": -2.83, "asymmetry": 0.23, "isotope": "17O", "quadrupole_coupling_size_MHz": 1.75, "highest_NQR_line_MHz": 0.521}, "O4": {"Vzz_1e21_V_per_m2": 1.73, "asymmetry": 0.66, "isotope": "17O", "quadrupole_coupling_size_MHz": 1.07, "highest_NQR_line_MHz": 0.299}, "O5": {"Vzz_1e21_V_per_m2": -3.66, "asymmetry": 0.75, "isotope": "17O", "quadrupole_coupling_size_MHz": 2.26, "highest_NQR_line_MHz": 0.624}, "O6": {"Vzz_1e21_V_per_m2": -3.83, "asymmetry": 0.82, "isotope": "17O", "quadrupole_coupling_size_MHz": 2.37, "highest_NQR_line_MHz": 0.647}, "O7": {"Vzz_1e21_V_per_m2": -1.91, "asymmetry": 0.64, "isotope": "17O", "quadrupole_coupling_size_MHz": 1.18, "highest_NQR_line_MHz": 0.332}, "O8": {"Vzz_1e21_V_per_m2": 3.16, "asymmetry": 0.67, "isotope": "17O", "quadrupole_coupling_size_MHz": 1.95, "highest_NQR_line_MHz": 0.546}}}, "structure": {"cell": {"a": 13.183, "b": 3.917, "c": 6.931, "beta": 105.27}, "sites": [["Ca", "2a", 0, 0, 0], ["Nb", "2a", 0.0973, 0, 0.5838], ["Nb", "2a", 0.2967, 0, 0.0075], ["Nb", "2a", 0.3896, 0, 0.5821], ["O", "2a", 0.0719, 0, 0.3218], ["O", "2a", 0.1514, 0, 0.914], ["O", "2a", 0.2503, 0, 0.6389], ["O", "2a", 0.3388, 0, 0.2988], ["O", "2a", 0.4255, 0, 0.9027], ["O", "2a", 0.5555, 0, 0.6101], ["O", "2a", 0.8161, 0, 0.0097], ["O", "2a", 0.937, 0, 0.62]], "relaxed_in": "r²SCAN", "starting_structure": "a calculated one from the Alexandria database"}, "ground_state": {"method": "r²SCAN", "program": "dft", "energy_above_hull_meV_per_atom": 97, "magnetic_order": "ferromagnetic", "kind_of_order_is_decided_in_this_method": false}, "notes_on_the_results": {"notes": ["By Löwdin's projections, Nb1's d orbitals hold 3.10 electrons, and dxy + dx²−y² − (dxz + dyz)/2 − dz² is −0.05, with z along the axis of Vzz; Nb2's d orbitals hold 3.06 electrons, and dxy + dx²−y² − (dxz + dyz)/2 − dz² is +0.03, with z along the axis of Vzz; Nb3's d orbitals hold 3.12 electrons, and dxy + dx²−y² − (dxz + dyz)/2 − dz² is −0.04, with z along the axis of Vzz. These counts move charge from anions to cations, so they compare only between sites with like neighbours, and to about 0.03 electron. A positive imbalance makes Vzz more positive, but uneven p orbitals, which aren't counted, often outweigh it.", "At Ca, O1, O2, O3, O4, O5, O6, O7 and O8, a coarser mesh of k-points may change the gradient by up to a quarter, or by 0.04 × 10²¹ V/m² where it is small.", "Where the asymmetry is near 1, Vzz's sign and axis say little.", "The remaining notes are on the crystal's structure and ground state.", "The magnetic order is undecided, since the lowest states are too close to rank with confidence.", "The gap depends on the order: in r²SCAN and on the same k-points, another state, with opposed spins and no net moment, has a gap of 0.26 eV."]}, "run_times": {"this_property": ["r²SCAN single point with electric field gradients, 2 runs (12 atoms, spin-polarised): 50 s (525 k-points) and 88 s (1,125 k-points) on 16 vCPUs (AMD EPYC).", "r²SCAN single point (12 atoms, 640 k-points, spin-polarised): 70 s on 16 vCPUs (AMD EPYC).", "Together these used 55 vCPU-minutes."]}}